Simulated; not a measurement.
{"what": "The passage of one Mo atom through monolayer GaS with no defect.", "series": ["Metals through monolayer GaS with no defect (the metal changes)", "Mo through openings in monolayer GaS (the opening changes)", "Mo through sheets with no defect (the sheet changes)"], "method": "Plane-wave PAW DFT in our DFT code, with a smooth cutoff about 450 eV, Gaussian smearing of 0.01 eV, a dipole correction and a search for lower electronic states at each minimum and top. Structures, and every value that names no other method, are from r²SCAN+rVV10 on Γ alone, at its own lattice constant. The values of HSE06+rVV10, rev-vdW-DF2, RPBE are single points at those structures, and not their own minima or saddles. HSE06's rVV10 has our DFT code's own fitted damping. RPBE has no dispersion. Each value under energies includes the change that r²SCAN+rVV10 gave on a Γ-centred 3×3 k-mesh. The periodic cell is neutral, with one guest, and the sheet free-standing, with no substrate, metal film or field. Energies are static, with no zero-point or thermal terms, and with collinear spin and no spin–orbit coupling.", "search": "The learned potential PET-MAD-S 1.6 proposed the structures: it dropped the atom on up to ten spots of each face (or of one, where they're alike) and put it at 16 random places in the sheet, all within 2.7 Å of the cell's middle, and relaxed 5 ways through, of which 1 had its minima relaxed in DFT. The minima and tops given here were then relaxed in r²SCAN+rVV10, with every atom free and the cell fixed, the tops by a climbing elastic band. The atom was also dropped on any of the usual sites that those lacked in r²SCAN+rVV10 itself. The path is the lowest over all those hops, which may be joined through copies by symmetry. Hops that looked far lower than the highest weren't climbed. No path was tried on which the atom stays behind in place of one of the sheet's, so a lower route may exist.", "lab_check": "The barriers are unchecked, as we found no measured one for a metal's passage through a known opening. Against related measurements, mostly on supported sheets or bulk crystals, r²SCAN+rVV10 missed two of our marks. Taking a top under the free atom's energy plus 0.3 eV as passable, it gave 4 of 5 reported outcomes (3 of them inferred with DFT's help), but not the only one that was blocked, Au at bilayer silica. For K on graphene it gave a binding 46% (0.46 eV) stronger, and a height just over 7% lower, than those on graphite, against marks of 25% and 7%. It met our marks on 6 bond lengths in graphene's holes (1.2% off on average; 4 are EXAFS fits of N-doped carbon powders) and on adatoms' sites and magnetism (5 of 6 right, but not Co's site).", "known_errors": "The search can miss a lower path or minimum. A second one, with other random starts and twice the effort, moved 5 of 58 random cases' barriers by over 0.1 eV: one down by 0.4 eV (53%), and four up by 8 to 14%. Another learned potential led DFT to a barrier over 0.1 eV lower in 2 of 27 (by 4 to 5%), and to such a deeper minimum in 1 of 28 (by 7% of its binding). Cells about twice as large moved 10 barriers by 0.05 eV on average (1.5% of their mean, but 45% of the smallest), and their binding energies by up to 7%, though the cases that depend most on the k-mesh weren't among them. In 4 cases VASP, on the same structures, differed by up to 0.02 eV in the barrier (at most 8%) and up to 0.13 eV in the binding energy (29% of that one).", "definitions": "A minimum counts if the guest has pulled none of the sheet's atoms from its place, or else only where no other was found. A landing is the lowest such one that an atom dropped from that side relaxed into, which can lie within the sheet, or at which the proposed paths stopped at over 2.8 Å from the middle on that side, if the way from there has the same top. A barrier is the path's top over that landing, so it leaves out the energy to get away again afterwards. The binding energy is the free atom's and the empty sheet's, less that of the deepest minimum that counts, which needn't lie on the path. A height is over the sheet's middle plane, as that lies about the atom. The solid metal is bcc Mo. An atom is out of its place if it has lost over half of its bonds or, except at a landing, if the guest has taken its site. Such exchanges weren't searched for, and can lie much deeper.", "doubts": ["Some of these results are doubtful; see the notes after them."], "empty_sheet": {"cell": "Ga32S32", "unstrained_lattice_constant_A": 3.577, "faces_are_alike": true, "widest_straight_channel_radius_to_the_nuclei_A": 2.06, "cell_moment_muB": {"r²SCAN+rVV10": 0.0, "HSE06+rVV10": 0.0, "rev-vdW-DF2": 0.0, "RPBE": 0.0}, "highest_filled_and_lowest_empty_level_from_the_upper_vacuum_eV": {"r²SCAN+rVV10": [-6.58, -3.68], "HSE06+rVV10": [-6.94, -3.62]}}, "free_atom_moment_muB": {"r²SCAN+rVV10": 6.0, "HSE06+rVV10": 6.0, "rev-vdW-DF2": 6.0, "RPBE": 6.0}, "outcome": "A trap lies on the path, out of which the atom has to climb about 1.8 eV in r²SCAN+rVV10, more than the barrier from above. The highest hop stays outside the sheet, on one face, so the crossing itself is easier than the barrier. In r²SCAN+rVV10 the cell's moment is 6 μB at the upper landing and 4 at the top, so the barrier assumes that the spin changes freely on the way.", "energies": {"barrier_from_above_eV": {"r²SCAN+rVV10": 0.43, "HSE06+rVV10": 0.32, "rev-vdW-DF2": 0.16, "RPBE": 0.34}, "binding_energy_eV": {"r²SCAN+rVV10": 2.51, "HSE06+rVV10": 2.65, "rev-vdW-DF2": 3.26, "RPBE": 2.33}, "top_over_the_free_atom_eV": {"r²SCAN+rVV10": -0.15, "HSE06+rVV10": -0.26, "rev-vdW-DF2": -0.63, "RPBE": 0.12}, "top_over_the_deepest_minimum_eV": {"r²SCAN+rVV10": 2.36, "HSE06+rVV10": 2.39, "rev-vdW-DF2": 2.64, "RPBE": 2.45}, "deepest_minimum_over_the_solid_metal_eV": {"r²SCAN+rVV10": 3.48}, "top_over_the_solid_metal_eV": {"r²SCAN+rVV10": 5.84}}, "agreement": {"barrier_from_above": "The 4 functionals span 0.27 eV (63% of r²SCAN+rVV10's value), and agree on the sign.", "binding_energy": "The 4 functionals span 0.93 eV (37% of r²SCAN+rVV10's value), and agree on the sign.", "top_over_the_free_atom": "The 4 functionals span 0.75 eV (500% of r²SCAN+rVV10's value), and differ in sign."}, "landing_from_above": {"height_A": 4.32, "nearest_neighbours_A": {"S": [2.85, 2.86, 2.86]}, "guest_hirshfeld_moment_muB": 5.09, "guest_bader_charge_e": 0.36, "largest_move_of_a_sheet_atom_A": 0.05, "cell_moment_muB": {"r²SCAN+rVV10": 6.0, "HSE06+rVV10": 6.0, "rev-vdW-DF2": 6.0, "RPBE": 6.0}, "highest_filled_and_lowest_empty_level_from_the_upper_vacuum_eV": {"r²SCAN+rVV10": [-4.3, -3.69], "HSE06+rVV10": [-4.21, -3.6]}}, "deepest_minimum": {"height_A": -0.0, "nearest_neighbours_A": {"Ga": [2.52, 2.52, 2.52, 2.52, 2.52, 2.52], "S": [2.73, 2.73]}, "guest_hirshfeld_moment_muB": 1.25, "guest_bader_charge_e": 0.15, "largest_move_of_a_sheet_atom_A": 0.43, "cell_moment_muB": {"r²SCAN+rVV10": 2.0, "HSE06+rVV10": 2.0, "rev-vdW-DF2": 2.0, "RPBE": 2.0}, "highest_filled_and_lowest_empty_level_from_the_upper_vacuum_eV": {"r²SCAN+rVV10": [-5.62, -4.45], "HSE06+rVV10": [-5.98, -4.2]}}, "top_of_the_path": {"height_A": 3.83, "nearest_neighbours_A": {"Ga": [2.62], "S": [2.64, 2.64, 2.64]}, "guest_hirshfeld_moment_muB": 3.79, "guest_bader_charge_e": 0.64, "largest_move_of_a_sheet_atom_A": 0.1, "cell_moment_muB": {"r²SCAN+rVV10": 4.0, "HSE06+rVV10": 4.0, "rev-vdW-DF2": 4.0, "RPBE": 4.0}, "about_the_moments": "On the finer k-mesh r²SCAN+rVV10 gives the cell 6.0 μB, so these moments, and the splitting of any levels, come partly from the coarser one.", "highest_filled_and_lowest_empty_level_from_the_upper_vacuum_eV": {"r²SCAN+rVV10": [-3.78, -3.55], "HSE06+rVV10": [-3.88, -3.37]}, "energy_of_bending_the_sheet_alone_eV": 0.16}, "path": {"about": "From above to below, in r²SCAN+rVV10, without the finer mesh. Energies count from the landing from above, and the images' include the smearing's entropy.", "steps": [{"minimum_eV": 0.0, "height_A": 4.32, "nearest_neighbours_A": {"S": [2.85, 2.86, 2.86]}}, {"hop": "climbed", "top_eV": 0.41, "images_height_A": [4.32, 3.83, 3.25, 2.69, 2.69, 2.68, 2.56], "images_eV": [0.0, 0.41, -0.4, -0.75, -1.07, -0.83, -1.37], "images_cell_moment_muB": [6.0, 4.0, 4.0, 0.0, 2.0, 0.0, 0.0], "its_dips_relaxed": [{"minimum_eV": -1.2, "height_A": 2.69, "nearest_neighbours_A": {"S": [2.21, 2.56, 2.56], "Ga": [2.49, 2.49]}}]}, {"minimum_eV": -1.37, "height_A": 2.56, "nearest_neighbours_A": {"S": [2.08, 2.6, 2.6], "Ga": [2.48, 2.48, 2.74]}}, {"hop": "not climbed, as it looked far lower than the highest"}, {"minimum_eV": -1.4, "height_A": 0.71, "nearest_neighbours_A": {"Ga": [2.4, 2.4, 2.4, 2.66, 2.66, 2.66], "S": [2.75, 2.75, 2.75]}}, {"hop": "climbed", "top_eV": -0.3, "images_height_A": [0.71, 0.32, -0.0, -0.32, -0.71], "images_eV": [-1.4, -0.48, -0.3, -0.47, -1.4], "images_cell_moment_muB": [0, 0, 0, 0, 0]}, {"minimum_eV": -1.4, "height_A": -0.71, "nearest_neighbours_A": {"Ga": [2.4, 2.4, 2.4, 2.66, 2.66, 2.66], "S": [2.75, 2.75, 2.75]}}, {"hop": "not climbed, as it looked far lower than the highest"}, {"minimum_eV": -1.37, "height_A": -2.56, "nearest_neighbours_A": {"S": [2.08, 2.6, 2.6], "Ga": [2.48, 2.48, 2.74]}}, {"hop": "climbed", "top_eV": 0.41, "images_height_A": [-2.56, -2.7, -3.0, -3.2, -3.35, -3.83, -4.32], "images_eV": [-1.37, -1.17, -0.36, -0.37, -0.35, 0.41, 0.0], "images_cell_moment_muB": [0.0, 2.0, 4.0, 4.0, 4.0, 4.0, 6.0]}, {"minimum_eV": 0.0, "height_A": -4.32, "nearest_neighbours_A": {"S": [2.85, 2.86, 2.86]}}]}, "structures": {"about": "Cartesian positions in Å, from r²SCAN+rVV10, of the guest and of 24 of the sheet's atoms about its way.", "cell": [[14.308, 0.0, 0.0], [-7.154, 12.391, 0.0], [0.0, 0.0, 19.0]], "empty": ["Ga 0.00 2.07 1.22", "Ga 0.00 2.07 -1.22", "S 1.79 1.03 2.29", "S 1.79 1.03 -2.29", "S 0.00 4.13 -2.29", "Ga 1.79 -1.03 1.22", "Ga 1.79 -1.03 -1.22", "S 3.58 -2.07 -2.29", "Ga -3.58 -4.13 1.22", "Ga -3.58 -4.13 -1.22", "Ga -5.36 -1.03 1.22", "Ga -5.37 -1.03 -1.22", "S -3.58 -2.07 2.29", "S -3.58 -2.07 -2.29", "Ga -3.58 2.07 1.22", "Ga -3.58 2.07 -1.22", "S -1.79 1.03 2.29", "S -1.79 1.03 -2.29", "Ga 0.00 -4.13 1.22", "Ga 0.00 -4.13 -1.22", "Ga -1.79 -1.03 1.22", "Ga -1.79 -1.03 -1.22", "S 0.00 -2.07 2.29", "S 0.00 -2.06 -2.29"], "landing_from_above": ["Mo 0.00 -0.01 4.33", "Ga 0.00 2.07 1.22", "Ga 0.00 2.07 -1.22", "S 1.76 1.02 2.33", "S 1.79 1.03 -2.29", "S 0.00 4.13 -2.29", "Ga 1.80 -1.04 1.22", "Ga 1.79 -1.03 -1.22", "S 3.58 -2.07 -2.29", "Ga -3.57 -4.13 1.22", "Ga -3.58 -4.13 -1.22", "Ga -5.37 -1.03 1.22", "Ga -5.37 -1.03 -1.22", "S -3.58 -2.07 2.30", "S -3.58 -2.07 -2.29", "Ga -3.58 2.07 1.22", "Ga -3.59 2.07 -1.22", "S -1.76 1.02 2.33", "S -1.79 1.03 -2.29", "Ga 0.00 -4.14 1.22", "Ga 0.00 -4.15 -1.22", "Ga -1.79 -1.04 1.22", "Ga -1.79 -1.03 -1.22", "S 0.00 -2.04 2.33", "S 0.00 -2.07 -2.29"], "deepest_minimum": ["Mo 0.00 -2.06 0.00", "Ga 0.00 2.03 1.22", "Ga 0.00 2.03 -1.22", "S 1.81 1.08 2.36", "S 1.81 1.08 -2.36", "S 0.00 4.12 -2.27", "Ga 1.77 -1.04 1.46", "Ga 1.78 -1.04 -1.46", "S 3.63 -2.07 -2.36", "Ga -3.55 -4.11 1.22", "Ga -3.55 -4.11 -1.22", "Ga -5.37 -1.03 1.22", "Ga -5.36 -1.03 -1.22", "S -3.63 -2.07 2.36", "S -3.63 -2.07 -2.36", "Ga -3.58 2.06 1.22", "Ga -3.58 2.06 -1.22", "S -1.81 1.08 2.36", "S -1.81 1.08 -2.36", "Ga 0.00 -4.11 1.46", "Ga 0.00 -4.11 -1.46", "Ga -1.77 -1.04 1.46", "Ga -1.77 -1.04 -1.46", "S 0.00 -2.07 2.73", "S 0.00 -2.06 -2.73"], "top_of_the_path": ["Mo -1.78 -1.03 3.81", "Ga 0.02 2.10 1.21", "Ga 0.01 2.08 -1.22", "S 1.79 1.03 2.30", "S 1.79 1.03 -2.31", "S 0.00 4.14 -2.30", "Ga 1.83 -1.03 1.21", "Ga 1.80 -1.03 -1.22", "S 3.58 -2.07 -2.30", "Ga -3.60 -4.17 1.21", "Ga -3.58 -4.15 -1.22", "Ga -5.41 -1.03 1.21", "Ga -5.38 -1.03 -1.22", "S -3.66 -2.11 2.29", "S -3.58 -2.07 -2.28", "Ga -3.60 2.10 1.21", "Ga -3.59 2.08 -1.22", "S -1.79 1.13 2.29", "S -1.79 1.04 -2.28", "Ga 0.02 -4.17 1.21", "Ga 0.00 -4.15 -1.22", "Ga -1.79 -1.03 1.18", "Ga -1.79 -1.03 -1.25", "S 0.08 -2.11 2.29", "S 0.01 -2.07 -2.28"]}, "notes_on_the_results": {"doubts": ["The top is a crossing of two electronic states, and not a smooth saddle. Other functionals would put that crossing elsewhere, so their single points there are probably too low."]}, "run_times": ["relaxation with r²SCAN+rVV10 in our DFT code (4 atoms): 8 s on 8 vCPUs (AMD EPYC).", "starting structures, relaxed by the learned potential PET-MAD-S 1.6 (64 atoms): 28 s on 4 vCPUs (AMD EPYC).", "r²SCAN+rVV10 relaxations in our DFT code, with searches for lower electronic states, 11 runs (64 to 65 atoms): 24 to 585 s each on 16 vCPUs (AMD EPYC).", "a search for resting places and paths, by the learned potential PET-MAD-S 1.6 (65 atoms): 773 s on 8 vCPUs (AMD EPYC).", "r²SCAN+rVV10 climbing elastic band in our DFT code, with a search for lower electronic states at its top, 3 runs (65 atoms): 558 to 1,548 s each on 16 vCPUs (AMD EPYC).", "single points in our DFT code, with searches for lower electronic states, by r²SCAN+rVV10, rev-vdW-DF2, RPBE, 5 runs (1 to 65 atoms): 29 to 645 s each on 16 vCPUs (AMD EPYC).", "HSE06+rVV10 single point in our DFT code, started from r²SCAN+rVV10's, with searches for lower electronic states, 5 runs (1 to 65 atoms): 16 to 27 s each on one H200.", "single points in our DFT code, with searches for lower electronic states, by r²SCAN+rVV10 (64 atoms): 29 s on 16 vCPUs (AMD EPYC).", "r²SCAN+rVV10 relaxation of the solid metal in our DFT code (1 atoms): 9 s on 8 vCPUs (AMD EPYC)."]}